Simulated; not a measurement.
{"formula": "Ag3Sn", "space_group": "Imm2", "property": "surface energy and work function", "of": {"face": "(0 1 1)", "terminations": ["Ag, with Ag at 0.36 Å and Sn at 2.21 Å beneath it as cut", "Ag, with Sn at 0.44 Å beneath it as cut"]}, "method": {"name": "r²SCAN on a slab", "program": "dft", "known_error": "In our r²SCAN tests, work functions were 0.2 eV too low on average and up to 0.7 (37 faces of 16 crystals), and five elements' mean surface energies within 21% of measurement; compounds' are untested."}, "notes": ["The surface stress is rough: in our test on one face of a metal, it went from 0.8 to 1.9 N/m with the mesh and the thickness.", "The cut breaks 23.7 Ag–Ag (2.93 to 3.00 Å) and 17.7 Ag–Sn (2.91 to 3.04 Å) bonds per nm², for the two new faces together.", "The slab's two sides differ, so its energy and stress are their means, and any pair of numbers is in the order of the terminations.", "The slab is bare and stoichiometric. A learned potential (PET-OMat) chose its cut and starting positions, from which r²SCAN relaxed it, with its middle held. A reconstruction may have been missed, and no other thickness was tried.", "The values leave out spin–orbit coupling.", "The remaining notes are on the crystal's structure and ground state.", "r²SCAN puts grey tin, the reference for Sn, about 0.1 eV per atom too far below white tin, the metal (against the real difference in Mehl et al., arXiv:2010.07168). So a metal's formation energy can be about 0.1 eV too high for each Sn atom, as our fit to measured intermetallics also finds, with a wide scatter. That changes its energy above the hull only where elemental Sn is a competing phase."], "caution": "The crystal's structure or ground state is in some doubt; see the notes after the results.", "values": {"mean_surface_energy_J_per_m2": 0.76, "work_function_eV": [4.39, 4.24], "mean_tensile_surface_stress_averaged_over_directions_N_per_m": 0.9, "outer_atoms_move_out_from_slab_middle_A": [{"Ag": -0.08}, {"Ag": -0.2}]}, "structure": {"cell": {"a": 3.149, "b": 9.442, "c": 5.113}, "sites": [["Ag", "2a", 0, 0, 0], ["Ag", "4d", 0, 0.2545, 0.3347], ["Sn", "2b", 0, 0.5, 0.9918]], "relaxed_in": "r²SCAN", "starting_structure": "a calculated one from the Alexandria database", "slab": {"atoms": 12, "thickness_A": 13.5, "surface_cell": {"a": 3.15, "b": 5.59, "gamma": 73.7}}}, "ground_state": {"method": "r²SCAN", "program": "dft", "energy_above_hull_meV_per_atom": 61, "magnetic_order": "none"}, "notes_on_the_results": {"notes": ["Another cut of this face gives 0.72 J/m², as the mean of its two sides.", "The remaining notes are on the crystal's structure and ground state.", "Another structure of this formula, one built by analogy in space group Cmcm, lies 43 meV per atom below the crystal.", "Another structure of this formula, a measured one (COD 9011118) in space group Pmmn, lies 41 meV per atom below the crystal."]}, "run_times": {"this_property": ["The learned potential PET-OMat, first guess at the structure, which DFT may not use (4 atoms): 11 s on 4 vCPUs (AMD EPYC).", "The learned potential PET-OMat, screening and relaxations of candidate slabs, 3 runs (at most 112 atoms): from 23 s (1 face) to 99 s (13 faces) on 16 vCPUs (Intel Xeon), summing to 2.4 min.", "r²SCAN relaxation in a fixed cell, 4 runs (cell with vacuum): from 18 s (12 atoms, 96 k-points, 4 steps) to 54 s (24 atoms, 49 k-points, 6 steps) on 16 vCPUs (AMD EPYC), summing to 2.0 min.", "r²SCAN single point, 4 runs (cell with vacuum): from 22 s (12 atoms, 198 k-points) to 54 s (24 atoms, 100 k-points) on 16 vCPUs (AMD EPYC), summing to 2.4 min.", "r²SCAN single point, 3 runs (4 atoms): from 46 s (2,500 k-points) to 94 s (2,700 k-points) on 4 vCPUs (AMD EPYC), summing to 3.6 min.", "Together these used 2.1 vCPU-hours.", "These runs were for 4 cuts of its faces together."]}}